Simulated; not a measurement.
{"formula": "SbAsSe3", "space_group": "Pnma", "property": "point defect", "of": {"defect": "interstitial H"}, "method": {"name": "DD-RSH-CAM supercell at one k-point, with the atoms held where r²SCAN+rVV10 left them after a search in PBEsol, and corrected for its size", "program": "VASP 6.6.1, with our DFT code for the band gap and the permittivities, and pydefect 0.10.1 for the correction", "known_error": "Hydrogen's levels were 0.13 eV from measured ones on average in eight semiconductors."}, "notes": ["Charges from +1 to −1 were calculated, in a supercell of 60 atoms whose images lie 9.6 Å apart. There, at one mean-value k-point, away from Γ, VASP relaxed ten defect structures with PBEsol, and then, with r²SCAN+rVV10, the best at each charge that the defect held. A relaxation stops, often at its first step in the second functional, once it is predicted to gain under 4 meV more in the first or 8 meV in the second, and that gain is counted. One that runs out of steps may have up to 50 meV left. The size correction (after Kumagai and Oba) uses a static permittivity of 23 to 132 by axis.", "Only its likeliest places were calculated, so a lower one may have been missed. Only the nearest neighbours are listed, so longer bonds may be left out.", "A shallow level's depth isn't the hybrid's own, since the model takes its mass and permittivity from the study in r²SCAN.", "The remaining notes are on the crystal's structure and ground state.", "Without spin–orbit coupling, a narrow gap in r²SCAN+rVV10 of a compound of Sb, Te, Hg or Tl can be too wide as well as too narrow."], "structure": {"cell": {"a": 9.62, "b": 3.872, "c": 13.866}, "sites": [["Sb", "4c", 0.0293, 0.25, 0.1361], ["As", "4c", 0.1468, 0.25, 0.555], ["Se", "4c", 0.1656, 0.25, 0.9725], ["Se", "4c", 0.2991, 0.25, 0.7099], ["Se", "4c", 0.5023, 0.25, 0.1199]], "relaxed_in": "r²SCAN+rVV10", "starting_structure": "a calculated one from the Alexandria database"}, "values": {"host_band_gap_eV": 0.84, "stable_charges": [1, 0], "transition_levels": [{"charges": "+1/0", "above_valence_band_eV": 0.84, "below_conduction_band_eV": 0.0, "kind": "shallow donor"}]}, "ground_state": {"method": "r²SCAN+rVV10", "program": "our DFT code", "energy_above_hull_meV_per_atom": 14, "magnetic_order": "none"}, "notes_on_the_results": {"notes": ["VASP then ran DD-RSH-CAM on three of the defect's structures and on the perfect cell, with the atoms held. Those are the states that were stable in r²SCAN or might become so, and the hybrid hasn't tested any other charge. The valence-band top is the perfect cell's highest level, moved by r²SCAN's step from its k-point to the true top, and the gap of 0.8 eV is DD-RSH-CAM's by our DFT code. These values leave out spin–orbit coupling, which narrows the ground state's gap by 0.03 eV. DD-RSH-CAM's share of exact exchange falls from 100% at short range to 6% at long range, which is the inverse of the crystal's electronic permittivity, and is half way between at 0.4 Å.", "As the Fermi level rises through the gap, the defect's charge goes from +1 to 0. (+1/0) is shallow: no deeper state of its electron was found, and a hydrogen-like model with a calculated band mass of 0.2 free-electron masses binds it by under 0.01 eV. No negative state was found to be stable in the gap (though the crossing (+1/−1) lies only 0.02 eV inside the conduction band).", "Counting from the valence-band top, the study from r²SCAN+rVV10's energies, in HSE06's gap of 0.9 eV, has (+1/−1) at 0.81 eV. That puts (+1/−1) 0.13 eV below HSE06's conduction-band bottom.", "At a charge of +1, it has 1 Se at 1.50 Å."]}, "run_times": {"this_property": ["Our DFT code, r²SCAN DFPT permittivity and Born charges with their ground state (20 atoms, 72 k-points, further k-points of its own for the field's response): 28 min on 4 vCPUs (Intel Xeon Platinum 8259CL).", "Our DFT code, RPA@r²SCAN dielectric matrix at one q-point with its ground state (20 atoms, 2 k-points, 2,154 empty bands, 100 eV screening cutoff): 3.6 min on 16 vCPUs (Intel Xeon).", "Our DFT code, DD-RSH-CAM single point (20 atoms, 32 k-points): 5.6 min on 32 vCPUs (Intel Xeon).", "Our DFT code, DD-RSH-CAM's screened stand-in single point with band energies (20 atoms, 32 k-points, bands at 9 k-points): 4.2 min on 32 vCPUs (AMD EPYC).", "Our DFT code, r²SCAN single point, 2 runs (20 atoms): 14 s (20 k-points) and 42 s (72 k-points) on 4 vCPUs.", "Our DFT code, r²SCAN single point with band energies (20 atoms, 48 k-points, bands at 75 k-points): 3 s on one H100 GPU.", "Our DFT code, r²SCAN single point with band energies, 4 runs (20 atoms, 48 k-points): from 17 s (bands at 17 k-points) to 67 s (bands at 24 k-points) on 4 vCPUs, summing to 2.1 min.", "Our DFT code, HSE06 single point with band energies (20 atoms, 32 k-points, bands at 9 k-points): 10 min on 32 vCPUs (Intel Xeon).", "Our DFT code, r²SCAN single point with band energies (20 atoms, 48 k-points, bands at 4 k-points): 35 s on 4 vCPUs (Intel Xeon 6975P-C).", "Our DFT code, r²SCAN DFPT Γ-point phonons, permittivity and Born charges with their ground state (20 atoms, 72 k-points, further k-points of its own for the field's response): 14 s on one H100 GPU.", "pydefect, finite-size charge corrections, 12 runs: 2 to 4 s each on 4 vCPUs (AMD EPYC), summing to 34 s.", "Its runs, timed or not, include those on the perfect crystal, and the semilocal search for the defect's structures."]}}